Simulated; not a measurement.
{"formula": "SrTiO3", "space_group": "P4mm", "property": "point defect", "of": {"defect": "Li on Sr's site"}, "method": {"name": "HSE06 supercell at one k-point, with the atoms held where r²SCAN left them after a search in PBEsol, and corrected for its size", "program": "VASP 6.6.1, with our DFT code for the band gap and the permittivities, and pydefect 0.10.1 for the correction", "known_error": "Only two deep acceptors' levels were checked, which were 0.06 and 0.13 eV deeper than measured."}, "notes": ["This Li has no valence electron left to give once the defect's charge is −1, so at +1 the further holes are on the host's atoms. Only the nearest neighbours are listed, so longer bonds may be left out.", "In such a compound of Ti, HSE06's gap may be too wide as well as too narrow, and the levels' depths err with it.", "The remaining notes are on the crystal's structure and ground state.", "The gap in r²SCAN is typically 20 to 30% too narrow, by our tests."], "caution": "Some of these results are doubtful; see the notes after them.", "structure": {"cell": {"a": 3.904, "c": 3.922}, "sites": [["Sr", "1a", 0, 0, 0], ["Ti", "1b", 0.5, 0.5, 0.4965], ["O", "1b", 0.5, 0.5, 0.0161], ["O", "2c", 0.5, 0, 0.516]], "relaxed_in": "r²SCAN", "starting_structure": "a calculated one from the Open Quantum Materials Database"}, "values": {"host_band_gap_eV": 3.36, "stable_charges": [1, -1], "transition_levels": [{"charges": "+1/-1", "above_valence_band_eV": 0.56, "below_conduction_band_eV": 2.8}]}, "ground_state": {"method": "r²SCAN", "program": "our DFT code", "energy_above_hull_meV_per_atom": 0, "magnetic_order": "none"}, "notes_on_the_results": {"notes": ["By its imaginary polar vibration the perfect crystal would distort at 0 K, and these numbers are for the undistorted form.", "Charges from +1 to −1 were calculated, in a supercell of 60 atoms whose images lie 9.6 Å apart. There, at one mean-value k-point, away from Γ, VASP relaxed nine defect structures with PBEsol, and then, with r²SCAN, the best at each charge that the defect held. A relaxation stops, often at its first step in the second functional, once it is predicted to gain under 4 meV more in the first or 8 meV in the second, and that gain is counted. One that runs out of steps may have up to 50 meV left. The size correction (after Kumagai and Oba) uses a static permittivity taken as 109 to over 200 by axis. In our DFT code's perturbation theory with r²SCAN a polar vibration is imaginary, at 51i cm⁻¹, so the crystal has no static permittivity of its own, and that vibration is taken as real and very soft.", "VASP then ran HSE06 on three of the defect's structures and on the perfect cell, with the atoms held. Those are the states that were stable in r²SCAN or might become so, and the hybrid hasn't tested any other charge. The valence-band top is the perfect cell's highest level, moved by r²SCAN's step from its k-point to the true top, and the gap of 3.4 eV is HSE06's by our DFT code.", "As the Fermi level rises through the gap, the defect's charge goes from +1 to −1. (+1/−1) lies 0.56 eV above the valence-band top and 2.80 eV below the conduction-band bottom. It takes more than one electron at once (negative U), and there the charge 0 lies 0.36 eV higher.", "Counting from the valence-band top, the study from r²SCAN's energies, in the same gap, has (+1/−1) at 0.41 eV.", "At a charge of −1, it has 6 O at 2.04 to 2.87 Å, where Sr had 12 O at 2.72 to 2.81 Å (of which 6 O are now 3.02 to 3.61 Å away), and lies 0.9 Å off the site. At a charge of +1, it has 8 O at 2.03 to 2.96 Å, where Sr had 12 O at 2.72 to 2.81 Å (of which 4 O are now 3.03 to 3.38 Å away), and lies 0.6 Å off the site, and one O atom has moved 1.4 Å towards the defect's site, and two O have formed a bond of 1.50 Å.", "At a charge of +1, HSE06 leaves a force of 0.9 eV/Å, net of any in the perfect cell, on an atom, so that state might gain up to some tenths of an eV by relaxing."]}, "run_times": {"this_property": ["Our DFT code, r²SCAN single point, 2 runs (5 atoms): 5 s (128 k-points) and 13 s (588 k-points) on 4 vCPUs.", "Our DFT code, HSE06 single point with band energies (5 atoms, 128 k-points, bands at 2 k-points): 11 s on 16 vCPUs (AMD EPYC).", "Our DFT code, r²SCAN single point with band energies (5 atoms, 384 k-points, bands at 4 k-points): 6 s on 4 vCPUs (AMD EPYC).", "Our DFT code, r²SCAN DFPT Γ-point phonons, permittivity and Born charges with their ground state (5 atoms, 250 k-points, further k-points of its own for the field's response): 21 s on 4 vCPUs (AMD EPYC).", "pydefect, finite-size charge corrections, 19 runs: 2 to 4 s each on 4 vCPUs (AMD EPYC), summing to 53 s.", "Its runs, timed or not, include those on the perfect crystal, and the semilocal search for the defect's structures."]}}